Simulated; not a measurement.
{"subject": "A step of wet etching: the In–Sb bond of InCl₂(H₂O)–SbH₂, attacked in water by H₃PO₄, with 3 further water molecules", "context": "The cluster is a free molecule that stands for one site of InSb, with no lattice to hold it. A metal starts with at most four neighbours here, fewer than it has in many solids, and so may react far more easily than its film. Its levels include its uptake of water, which is taken to be fast, so they aren't like for like with a nonmetal's. It can take up only the case's own few waters, which it shares with any second metal, so it may still have too few. The etchant is met in hot phosphoric acid. Clusters and etchants are crossed systematically, so this needn't be a workable etch, and one step's rate isn't a film's etch rate.", "cluster_smiles": "[OH2]->[In:1]([Cl])([Cl])[SbH2:2]", "etchant_smiles": "[OH:3]P(O)(O)=O", "numbered_atoms": "1 is the centre, 2 leaves it, and 3 or an atom like it attacks. Protons on N, O, S and halogens are free to move, so the names are of the starting forms.", "total_charge": 0, "method": {"search": "A learned potential (OrbMol-v2), with a correction for the solvent that we fitted to DFT, searched at random for the complexes, intermediates and saddles, with protons passing directly or by way of the other molecules. It kept only paths on which the named etchant breaks the named bond, though a water may bind the centre too, and which leave the cluster's other bonds whole. So an attack by another of the molecules, on another bond or on a capping group may be faster. Most of that search ran on a quicker network that we taught to copy the potential, which then refined the lowest. A second search tried more of the waters on each metal, and other ways of sharing them and their protons, at the minima and saddles of the likelier paths, and a third did so again at those that then seemed to decide the barrier. DFT converged those that seemed clearly lower, and ωB97M-V chose among them. B3LYP-D4 binds each of a metal's ligands about 10 kJ/mol more weakly than ωB97M-V. That, and its liking for H₃O⁺, were then allowed for in choosing those forms, the paths and the side wells. All structures are closed shells, so no path by way of radicals, or of the solid's own electrons and holes, was searched.", "structures_and_vibrations": "B3LYP-D4 in PySCF, in a C-PCM continuum of water with SMD's radii (but at least 2 Å for metals), then converged the lowest candidates, followed each saddle downhill to both its ends by relaxations in short steps, and gave the vibrations, by differences of its forces. Its basis is def2-SVP on H to F, and def2-TZVP on heavier atoms without the main groups' f functions, with diffuse functions on N, chalcogens and halogens. Every structure, vibration and energy here is from DFT or beyond. ", "energies": "Final energies are single points by PySCF, in the def2-TZVPD basis with density fitting, in SMD's continuum of water at 25 °C, with SMD18's radii for Br and I and at least 2 Å for each metal. Elements past Kr have def2's scalar-relativistic core potentials, and there is no other relativity, no spin–orbit coupling and no counterpoise correction. The second continuum is C-PCM, with 1.2 times the van der Waals radii (1.32 Å for H, and at least 2.4 Å for metals) and no surface tensions. The values in a vacuum are on the same structures. There most ions with two or more negative charges don't bind their last electrons, which only the basis holds in. CCSD(T) is a composite estimate of its basis limit in a vacuum, with ωB97M-V's solvation energy added: Hartree–Fock in quadruple zeta, MP2's correlation extrapolated from triple and quadruple zeta (both by PySCF), and Psi4's DLPNO-CCSD(T) less its local MP2 in triple zeta, with its normal cut-offs, but for a tight one on pairs and looser ones on triples. The bases are jun-cc-pV(n+d)Z for H, B to F and Al to Cl, cc-pwCVnZ for the d block, and aug-cc-pwCVnZ less its highest diffuse shell for the heavier p block, with core potentials from Cu on. The d block's outer cores and the heavier p block's d shells are correlated, and other cores are frozen. On 14 small reactions of ours, the local approximation was 0.014 eV (0.6% of their mean size) from canonical CCSD(T) on average, and at most 0.04 eV (3%), and bound every complex a little too weakly.", "charges_and_bond_orders": "Charges, Wiberg's bond orders (both in intrinsic atomic orbitals) and frontier levels are ωB97M-V's in SMD. Atoms are numbered by their lines in that point's own structure, and angles are in degrees.", "free_energies": "A free energy adds to each method's energy the zero-point and thermal terms of a rigid rotor and harmonic oscillator, with Grimme's free-rotor entropy for soft modes, at 1 mol/L. Each state is the lowest arrangement that was found for it, with no symmetry number or entropy of conformers, so values are for one bond. Changes of conformer and of hydrogen bonds, the moves of protons away from an intermediate's centre or within the reactants' and products' complexes, and a metal's uptake of water are all taken to be fast.", "barriers_and_rates": "The barrier is the largest rise in free energy along the path, from the separate reactants, their complex, or any intermediate that is reached before that rise's top. B3LYP-D4, with estimated thermal terms, judges which minima off the path are so reached. But where such a minimum seemed deep enough to raise the barrier, and its way in lay within about 30 kJ/mol of that top, ωB97M-V at 25 °C settles it for all methods. Every method's barrier is along the path that is lowest by ωB97M-V, which needn't be its own lowest. Rates are Eyring's, with no tunnelling or recrossing. The continuum is that of pure water at 25 °C at every temperature, which is a rough stand-in for a hot or concentrated bath, and its own entropy is counted in the energy. Bringing molecules together costs a gas's entropy here, so a barrier from the separate reactants probably grows too fast with temperature, by roughly 15 kJ/mol in 100 K, and these rates give no reliable activation energy."}, "known_errors": "These calculations missed their check against measurements, in every method. On 31 measured rates of molecules in water, ωB97M-V's barriers are 13 kJ/mol (17%) off on average, which is over a hundredfold in rate. It orders 49 of 53 clearly different pairs of molecules' rates rightly, but its differences are about as far off as the measured ones are large. Against 19 etch rates of Si, Ge and their compounds, each taken as one site's barrier, it's 27 kJ/mol (30%) off, and orders only 16 of 21 clear pairs rightly, so it doesn't predict selectivities. Its 22 activation energies are 30 kJ/mol (51%) too low on average. No molecule tested an oxidation, fluoride's attack on Si, or any bond of Si or Ge but Si–O, and nothing tested HfO₂, ZrO₂, a low-k film or any III–V compound but AlN. For metals, ωB97M-V's barriers are 15 kJ/mol (29%) too low on average for eight exchanges on dissolved Al and Ga. Against nine etch rates of metals' oxides they are 44 (54%) too low, and order only 8 of 14 clear pairs rightly. In our own tests, three new searches in place of the one, with an earlier and less thorough way of following them up, moved 102 barriers by 4 kJ/mol (6%) on average, 13 of them by over 10, and by at most 26. Converging and vibrating the structures again in a triple-zeta basis on every atom moved 21 smaller cases' barriers by 1.2 kJ/mol (1.4%) on average, and by at most 4. The forces leave out the grid's response. Adding it, on a finer grid, moved 34 structures' free energies by 0.3 kJ/mol on average (0.4% of a typical barrier), and by at most 3.", "separate_reactants": {"about": "The zero of every level is the cluster alone at 1 mol/L, and the etchant together with its waters at 1 mol/L, each in the continuum. Its metal has taken up no more water there, so the other levels include any that it then binds.", "cluster": {"centre": "In2", "centre's_charge": 0.97, "centre's_neighbours": [{"atoms": "In2–Sb5", "group": "SbH₂, which leaves", "length_ang": 2.784, "bond_order": 1.0, "charge": 0.18}, {"atoms": "In2–O1", "group": "OH₂", "length_ang": 2.32, "bond_order": 0.25, "charge": -0.72, "hydrogen_bonds_accepted": 0, "angle_from_the_leaving_atom": 109}, {"atoms": "In2–Cl3", "group": "Cl", "length_ang": 2.46, "bond_order": 0.66, "charge": -0.56, "hydrogen_bonds_accepted": 0, "angle_from_the_leaving_atom": 124}, {"atoms": "In2–Cl4", "group": "Cl", "length_ang": 2.456, "bond_order": 0.66, "charge": -0.56, "hydrogen_bonds_accepted": 0, "angle_from_the_leaving_atom": 125}], "highest_filled_eV": -8.753, "lowest_empty_eV": 0.06, "imaginary_modes_counted_as_real_per_cm": ["52i"]}, "etchant_with_its_waters": {"molecules": "H₃PO₄ + 3 H₂O", "highest_filled_eV": -11.023, "imaginary_modes_counted_as_real_per_cm": ["14i"]}}, "mechanism": "binding first: the metal takes a new group, beside its waters or in place of one, and the bond breaks afterwards", "lowest_path_found": [{"point": "the reactants' complex", "molecules": "InSbH₄OCl₂ + H₃PO₄ + 3 H₂O", "free_energy_at_25_C_kJ_per_mol": {"ωB97M-V": 17.9, "PBE0-D3(BJ)": 10.3, "r²SCAN-D4": 11.6, "LC-ωPBE-D3(BJ)": 14.1, "ωB97M-V in C-PCM": 7.8}, "energy_without_thermal_terms_by_ωB97M-V_kJ_per_mol": -50.9, "centre": "In2", "centre's_charge": 0.94, "centre's_neighbours": [{"atoms": "In2–Sb5", "group": "SbH₂, which leaves", "length_ang": 2.782, "bond_order": 0.99, "charge": 0.16}, {"atoms": "In2–O1", "group": "OH₂", "length_ang": 2.239, "bond_order": 0.31, "charge": -0.76, "hydrogen_bonds_accepted": 0, "angle_from_the_leaving_atom": 110}, {"atoms": "In2–Cl3", "group": "Cl", "length_ang": 2.461, "bond_order": 0.67, "charge": -0.55, "hydrogen_bonds_accepted": 0, "angle_from_the_leaving_atom": 124}, {"atoms": "In2–Cl4", "group": "Cl", "length_ang": 2.49, "bond_order": 0.61, "charge": -0.54, "hydrogen_bonds_accepted": 1, "angle_from_the_leaving_atom": 122}]}, {"point": "saddle 1", "what": "Between the two ends of its descents, In2–O10 forms.", "unstable_mode_per_cm": "34i", "that_mode_mostly_changes": ["In2–O10"], "free_energy_at_25_C_kJ_per_mol": {"ωB97M-V": 19.4, "PBE0-D3(BJ)": 15.5, "r²SCAN-D4": 16.1, "LC-ωPBE-D3(BJ)": 16.4, "ωB97M-V in C-PCM": 12.2}, "energy_without_thermal_terms_by_ωB97M-V_kJ_per_mol": -42.5, "centre": "In2", "centre's_charge": 0.94, "centre's_neighbours": [{"atoms": "In2–Sb5", "group": "SbH₂, which leaves", "length_ang": 2.784, "bond_order": 0.99, "charge": 0.18}, {"atoms": "In2–O1", "group": "OH₂", "length_ang": 2.284, "bond_order": 0.27, "charge": -0.72, "hydrogen_bonds_accepted": 0, "angle_from_the_leaving_atom": 121}, {"atoms": "In2–Cl3", "group": "Cl", "length_ang": 2.506, "bond_order": 0.62, "charge": -0.58, "hydrogen_bonds_accepted": 0, "angle_from_the_leaving_atom": 116}, {"atoms": "In2–Cl4", "group": "Cl", "length_ang": 2.515, "bond_order": 0.57, "charge": -0.52, "hydrogen_bonds_accepted": 2, "angle_from_the_leaving_atom": 127}, {"atoms": "In2–O10", "group": "O(P)", "length_ang": 2.66, "bond_order": 0.14, "charge": -1.03, "hydrogen_bonds_accepted": 0, "angle_from_the_leaving_atom": 85}]}, {"point": "intermediate 1", "what": "an intermediate with the bond whole, and a new group other than water on the metal", "molecules": "InSbH₅PO₄Cl₂ + 4 H₂O", "free_energy_at_25_C_kJ_per_mol": {"ωB97M-V": -6.6, "PBE0-D3(BJ)": -17.1, "r²SCAN-D4": -15.1, "LC-ωPBE-D3(BJ)": -12.6, "ωB97M-V in C-PCM": -12.7}, "energy_without_thermal_terms_by_ωB97M-V_kJ_per_mol": -71.0, "centre": "In2", "centre's_charge": 0.92, "centre's_neighbours": [{"atoms": "In2–Sb5", "group": "SbH₂, which leaves", "length_ang": 2.778, "bond_order": 0.99, "charge": 0.17}, {"atoms": "In2–Cl3", "group": "Cl", "length_ang": 2.482, "bond_order": 0.62, "charge": -0.53, "hydrogen_bonds_accepted": 1, "angle_from_the_leaving_atom": 124}, {"atoms": "In2–Cl4", "group": "Cl", "length_ang": 2.492, "bond_order": 0.61, "charge": -0.54, "hydrogen_bonds_accepted": 1, "angle_from_the_leaving_atom": 122}, {"atoms": "In2–O10", "group": "O(P)", "length_ang": 2.192, "bond_order": 0.35, "charge": -1.01, "hydrogen_bonds_accepted": 0, "angle_from_the_leaving_atom": 114}]}, {"point": "saddle 2", "what": "Between the two ends of its descents, H14 moves from O1 to Sb5 and H20 moves from O13 to O1.", "unstable_mode_per_cm": "422i", "that_mode_mostly_changes": ["O1–H14", "Sb5–H14"], "free_energy_at_25_C_kJ_per_mol": {"ωB97M-V": 93.4, "PBE0-D3(BJ)": 82.8, "r²SCAN-D4": 83.9, "LC-ωPBE-D3(BJ)": 71.9, "ωB97M-V in C-PCM": 103.6}, "energy_without_thermal_terms_by_ωB97M-V_kJ_per_mol": 30.8, "centre": "In2", "centre's_charge": 1.06, "centre's_neighbours": [{"atoms": "In2–Sb5", "group": "SbH₃, which leaves", "length_ang": 2.762, "bond_order": 0.83, "charge": 0.5}, {"atoms": "In2–Cl3", "group": "Cl", "length_ang": 2.412, "bond_order": 0.73, "charge": -0.51, "hydrogen_bonds_accepted": 0, "angle_from_the_leaving_atom": 125}, {"atoms": "In2–Cl4", "group": "Cl", "length_ang": 2.446, "bond_order": 0.66, "charge": -0.53, "hydrogen_bonds_accepted": 1, "angle_from_the_leaving_atom": 114}, {"atoms": "In2–O10", "group": "O(P)", "length_ang": 2.145, "bond_order": 0.39, "charge": -1.02, "hydrogen_bonds_accepted": 0, "angle_from_the_leaving_atom": 107}], "other_changing_bonds": [{"atoms": "O1–H14", "length_ang": 1.542, "bond_order": 0.18}, {"atoms": "Sb5–H14", "length_ang": 1.78, "bond_order": 0.77}]}, {"point": "intermediate 2", "what": "an intermediate with the bond whole, and a new group other than water on the metal", "molecules": "InSbH₉PO₆Cl₂ + 2 H₂O", "free_energy_at_25_C_kJ_per_mol": {"ωB97M-V": 29.9, "PBE0-D3(BJ)": 46.4, "r²SCAN-D4": 32.3, "LC-ωPBE-D3(BJ)": 17.6, "ωB97M-V in C-PCM": 26.1}, "energy_without_thermal_terms_by_ωB97M-V_kJ_per_mol": -36.0, "centre": "In2", "centre's_charge": 1.15, "centre's_neighbours": [{"atoms": "In2–Sb5", "group": "SbH₃, which leaves", "length_ang": 2.942, "bond_order": 0.56, "charge": 0.57}, {"atoms": "In2–O1", "group": "OH₂", "length_ang": 2.257, "bond_order": 0.3, "charge": -0.74, "hydrogen_bonds_accepted": 0, "angle_from_the_leaving_atom": 170}, {"atoms": "In2–Cl3", "group": "Cl", "length_ang": 2.476, "bond_order": 0.64, "charge": -0.56, "hydrogen_bonds_accepted": 0, "angle_from_the_leaving_atom": 96}, {"atoms": "In2–Cl4", "group": "Cl", "length_ang": 2.501, "bond_order": 0.6, "charge": -0.56, "hydrogen_bonds_accepted": 1, "angle_from_the_leaving_atom": 97}, {"atoms": "In2–O9", "group": "O(P)", "length_ang": 2.207, "bond_order": 0.33, "charge": -1.02, "hydrogen_bonds_accepted": 0, "angle_from_the_leaving_atom": 84}, {"atoms": "In2–O12", "group": "OH₂", "length_ang": 2.316, "bond_order": 0.25, "charge": -0.74, "hydrogen_bonds_accepted": 0, "angle_from_the_leaving_atom": 87}]}, {"point": "saddle 3", "what": "Between the two ends of its descents, In2–Sb5 breaks.", "unstable_mode_per_cm": "58i", "that_mode_mostly_changes": ["In2–Sb5"], "free_energy_at_25_C_kJ_per_mol": {"ωB97M-V": 41.9, "PBE0-D3(BJ)": 57.3, "r²SCAN-D4": 44.4, "LC-ωPBE-D3(BJ)": 31.8, "ωB97M-V in C-PCM": 41.1}, "energy_without_thermal_terms_by_ωB97M-V_kJ_per_mol": -19.6, "centre": "In2", "centre's_charge": 1.31, "centre's_neighbours": [{"atoms": "In2–Sb5", "group": "SbH₃, which leaves", "length_ang": 3.941, "bond_order": 0.1, "charge": 0.37}, {"atoms": "In2–O1", "group": "OH₂", "length_ang": 2.257, "bond_order": 0.29, "charge": -0.73, "hydrogen_bonds_accepted": 0, "angle_from_the_leaving_atom": 71}, {"atoms": "In2–Cl3", "group": "Cl", "length_ang": 2.403, "bond_order": 0.73, "charge": -0.52, "hydrogen_bonds_accepted": 0, "angle_from_the_leaving_atom": 166}, {"atoms": "In2–Cl4", "group": "Cl", "length_ang": 2.42, "bond_order": 0.71, "charge": -0.51, "hydrogen_bonds_accepted": 0, "angle_from_the_leaving_atom": 77}, {"atoms": "In2–O10", "group": "O(P)", "length_ang": 2.135, "bond_order": 0.38, "charge": -1.0, "hydrogen_bonds_accepted": 1, "angle_from_the_leaving_atom": 71}, {"atoms": "In2–O13", "group": "OH₂", "length_ang": 2.248, "bond_order": 0.3, "charge": -0.74, "hydrogen_bonds_accepted": 0, "angle_from_the_leaving_atom": 90}]}, {"point": "the products' complex", "molecules": "InH₈PO₇Cl₂ + SbH₃ + H₂O", "free_energy_at_25_C_kJ_per_mol": {"ωB97M-V": 30.0, "PBE0-D3(BJ)": 53.9, "r²SCAN-D4": 35.5, "LC-ωPBE-D3(BJ)": 25.4, "ωB97M-V in C-PCM": 25.6}, "energy_without_thermal_terms_by_ωB97M-V_kJ_per_mol": -37.3, "centre": "In2", "centre's_charge": 1.31, "centre's_neighbours": [{"atoms": "In2–Sb5", "group": "SbH₃, which leaves", "length_ang": 4.781, "bond_order": 0, "charge": 0.36}, {"atoms": "In2–O1", "group": "OH₂", "length_ang": 2.276, "bond_order": 0.28, "charge": -0.73, "hydrogen_bonds_accepted": 0}, {"atoms": "In2–Cl3", "group": "Cl", "length_ang": 2.448, "bond_order": 0.67, "charge": -0.55, "hydrogen_bonds_accepted": 0}, {"atoms": "In2–Cl4", "group": "Cl", "length_ang": 2.453, "bond_order": 0.67, "charge": -0.55, "hydrogen_bonds_accepted": 0}, {"atoms": "In2–O6", "group": "O(P)", "length_ang": 2.172, "bond_order": 0.36, "charge": -1.02, "hydrogen_bonds_accepted": 0}, {"atoms": "In2–O12", "group": "OH₂", "length_ang": 2.256, "bond_order": 0.29, "charge": -0.72, "hydrogen_bonds_accepted": 0}, {"atoms": "In2–O13", "group": "OH₂", "length_ang": 2.368, "bond_order": 0.22, "charge": -0.71, "hydrogen_bonds_accepted": 1}], "imaginary_modes_counted_as_real_per_cm": ["40i"]}], "barrier": {"at_25_C_kJ_per_mol": {"ωB97M-V": 100.0, "PBE0-D3(BJ)": 100.0, "r²SCAN-D4": 99.0, "LC-ωPBE-D3(BJ)": 84.6, "ωB97M-V in C-PCM": 116.3}, "range_over_the_methods_kJ_per_mol": 31.7, "that_range_as_percent_of_ωB97M-V's_barrier": 32, "by_ωB97M-V_it_runs": "from intermediate 1 to saddle 2", "its_parts_by_ωB97M-V_kJ_per_mol": {"energy_in_a_vacuum": 134.4, "the_continuum": -32.7, "zero_point_energy": -5.9, "thermal_enthalpy": -2.9, "minus_T_times_entropy": 7.1}, "the_same_rise_by_the_structures'_B3LYP-D4_kJ_per_mol": 100.7}, "rates": [{"celsius": 25, "barrier_by_ωB97M-V_kJ_per_mol": 100.0, "log10_of_the_rate_per_second_with_1_mol_per_L_of_etchant": {"ωB97M-V": -4.7, "PBE0-D3(BJ)": -4.7, "r²SCAN-D4": -4.5, "LC-ωPBE-D3(BJ)": -2.0, "ωB97M-V in C-PCM": -7.6}}, {"celsius": 80, "barrier_by_ωB97M-V_kJ_per_mol": 105.9, "log10_of_the_rate_per_second_with_1_mol_per_L_of_etchant": {"ωB97M-V": -2.8, "PBE0-D3(BJ)": -2.1, "r²SCAN-D4": -1.9, "LC-ωPBE-D3(BJ)": 0.2, "ωB97M-V in C-PCM": -4.5}}, {"celsius": 160, "barrier_by_ωB97M-V_kJ_per_mol": 124.1, "log10_of_the_rate_per_second_with_1_mol_per_L_of_etchant": {"ωB97M-V": -2.0, "PBE0-D3(BJ)": -0.7, "r²SCAN-D4": -0.9, "LC-ωPBE-D3(BJ)": 0.6, "ωB97M-V in C-PCM": -3.2}}], "net_reaction": {"about": "That bond's reaction with the neutral reagent, between separate molecules in the continuum with no explicit water, each at 1 mol/L but for water, which is pure. Against eight measured equilibria, ωB97M-V's net reactions are 28 kJ/mol (109%) too favourable for the four in which HF replaces a borate's OH, and 6 (47%) off on average for the rest.", "smiles": "O=P(O)(O)O + [OH2]->[In]([Cl])([Cl])[SbH2] >> O=P(O)(O)[O][In](<-[OH2])([Cl])[Cl] + [SbH3]", "free_energy_at_25_C_kJ_per_mol": {"ωB97M-V": 25.7, "PBE0-D3(BJ)": 36.9, "r²SCAN-D4": 28.3, "LC-ωPBE-D3(BJ)": 16.3, "CCSD(T)": 24.3, "ωB97M-V in C-PCM": 25.0}, "energy_without_thermal_terms_by_ωB97M-V_kJ_per_mol": 23.6}, "other_saddles_or_held_points": {"about": "These are the structures' own B3LYP-D4 energies, with no thermal terms, above the reactants' complex. None is on the paths above.", "list": [{"between": ["intermediate 2", "an intermediate with the bond whole, and no new group other than water on the metal"], "is_a_saddle": false, "energy_kJ_per_mol": 68.3, "changing_bonds_ang": ["In–O 3.68"]}, {"between": ["an intermediate with the bond whole, and no new group other than water on the metal", "an intermediate with the bond whole, and a new group other than water on the metal"], "is_a_saddle": false, "energy_kJ_per_mol": 70.3, "changing_bonds_ang": ["In–O 3.68"]}, {"between": ["intermediate 2", "an intermediate with the bond whole, and a new group other than water on the metal"], "is_a_saddle": true, "energy_kJ_per_mol": 73.0, "changing_bonds_ang": ["O–H 1.22", "O–H 1.19"]}, {"between": ["the reactants' complex", "an intermediate with the bond whole, and no new group other than water on the metal"], "is_a_saddle": true, "energy_kJ_per_mol": 95.5, "changing_bonds_ang": ["Sb–H 1.78", "O–H 1.55"]}, {"between": ["the reactants' complex", "an intermediate with the bond whole, and a new group other than water on the metal"], "is_a_saddle": true, "energy_kJ_per_mol": 108.3, "changing_bonds_ang": ["In–O 2.77", "Sb–H 1.84", "O–H 1.40"]}]}, "starts_in_the_search": 8692, "series": ["InCl₂(H₂O) bound to an element of group V, in which what changes is the group that leaves", "InCl₂(H₂O)–SbH₂ with each etchant"], "structures_ang": {"the separate cluster": ["O 0.270 -1.469 0.713", "In 0.158 0.838 0.497", "Cl -1.489 1.176 2.294", "Cl 2.294 1.158 1.666", "Sb -0.308 1.463 -2.175", "H 0.198 -1.806 1.624", "H -0.432 -1.922 0.213", "H -1.553 0.276 -2.203", "H 0.862 0.286 -2.627"], "the reactants' complex": ["O 1.923 -0.109 0.157", "In 1.805 -0.942 2.231", "Cl 4.231 -1.262 2.493", "Cl 1.096 -3.257 1.649", "Sb 0.269 0.729 3.841", "O -1.678 0.378 0.840", "P -1.226 1.645 0.054", "O 0.233 1.925 0.048", "O -1.844 1.552 -1.388", "O -1.975 2.837 0.776", "O -0.176 0.909 -3.311", "O 0.753 -1.322 -1.974", "O -1.206 -1.898 -0.175", "H 1.605 -0.677 -0.592", "H 1.325 0.693 0.119", "H 1.118 0.177 5.234", "H -0.897 -0.520 4.025", "H -1.475 -0.551 0.419", "H -0.618 0.748 -4.161", "H -1.200 1.334 -2.134", "H 0.491 1.592 -3.493", "H -2.936 2.733 0.889", "H 0.484 -0.570 -2.552", "H 1.143 -1.991 -2.556", "H -0.683 -2.412 0.473", "H -0.563 -1.741 -0.911"], "saddle 1": ["O 2.208 -0.900 1.929", "In 1.391 1.153 1.349", "Cl 2.887 2.140 3.101", "Cl -0.709 1.144 2.734", "Sb 1.711 2.141 -1.233", "O -1.918 -2.121 -0.311", "P -0.728 -1.262 -0.867", "O -1.302 0.032 -1.544", "O -0.229 -2.130 -2.067", "O 0.298 -0.968 0.174", "O -2.188 1.935 -0.024", "O 1.696 -1.050 -3.437", "O -2.426 -1.585 2.177", "H 1.572 -1.456 1.427", "H 2.116 -1.140 2.867", "H 0.356 3.177 -1.037", "H 2.775 3.372 -0.679", "H -2.129 -1.946 0.669", "H -1.628 0.774 -0.927", "H 0.515 -1.712 -2.621", "H -1.759 2.757 -0.312", "H -1.827 1.775 0.873", "H 1.872 -0.172 -3.053", "H 1.439 -0.871 -4.356", "H -2.117 -2.281 2.778", "H -1.876 -0.804 2.392"], "intermediate 1": ["O -1.726 -3.514 -0.355", "In -0.530 -0.624 1.913", "Cl 1.336 0.427 3.167", "Cl -0.229 -3.027 2.501", "Sb -3.043 0.519 1.610", "O 1.403 -0.390 -2.323", "P 0.201 -0.719 -1.392", "O -0.954 0.307 -1.619", "O -0.320 -2.075 -1.946", "O 0.627 -0.769 0.057", "O 2.956 1.460 -1.535", "O 1.748 2.471 0.693", "O -0.687 2.603 -0.541", "H -1.709 -4.448 -0.618", "H -1.308 -3.490 0.531", "H -3.515 -0.852 0.686", "H -3.574 -0.237 3.061", "H 2.039 0.362 -2.001", "H -0.845 1.233 -1.174", "H -0.891 -2.645 -1.311", "H 3.827 1.104 -1.302", "H 2.586 1.830 -0.694", "H 2.112 3.299 1.043", "H 1.696 1.864 1.462", "H -1.372 2.707 0.138", "H 0.172 2.606 -0.049"], "saddle 2": ["O -1.540 1.916 -1.023", "In -1.173 -2.902 -0.439", "Cl -0.809 -5.265 -0.765", "Cl -2.887 -2.680 1.291", "Sb -1.412 -1.049 -2.474", "O 1.340 -0.392 -0.587", "P 1.240 -1.027 0.855", "O 2.734 -1.270 1.368", "O 0.601 -0.107 1.847", "O 0.590 -2.396 0.671", "O 1.301 2.521 1.988", "O 1.198 2.218 -0.676", "O -1.990 0.644 1.350", "H -1.510 0.616 -1.852", "H -0.579 2.129 -0.959", "H -2.727 -1.476 -3.436", "H -0.129 -1.275 -3.538", "H 1.831 2.722 -1.210", "H 3.259 -1.882 0.824", "H -1.758 1.494 -0.149", "H 1.094 1.556 2.050", "H 2.173 2.622 2.400", "H 1.336 2.489 0.272", "H 1.349 0.617 -0.636", "H -2.466 -0.199 1.259", "H -1.066 0.373 1.571"], "intermediate 2": ["O -0.340 -1.893 0.730", "In -1.326 0.128 0.911", "Cl -3.503 -0.945 1.397", "Cl -0.420 0.334 3.233", "Sb -2.374 2.868 0.687", "O 2.625 -0.229 -0.528", "P 1.419 0.646 -1.065", "O 2.118 1.957 -1.648", "O 0.525 1.020 0.105", "O 0.727 -0.009 -2.226", "O 2.093 -1.264 1.863", "O -1.823 -0.104 -1.339", "O 0.130 -2.653 -1.799", "H -0.199 -2.209 -0.209", "H 0.561 -1.864 1.130", "H -2.410 3.553 -0.859", "H -3.953 3.219 1.179", "H -0.962 -0.073 -1.834", "H 2.624 2.470 -0.994", "H 2.730 -1.809 2.352", "H 2.482 -0.613 0.386", "H 1.695 -0.654 2.514", "H -2.222 -0.963 -1.554", "H -1.553 4.096 1.510", "H 0.898 -3.242 -1.855", "H 0.456 -1.768 -2.086"], "saddle 3": ["O -2.022 1.579 0.483", "In -2.145 -0.586 -0.141", "Cl -3.542 -1.359 1.656", "Cl -3.483 0.094 -2.039", "Sb 0.453 1.280 -2.442", "O 1.462 -2.341 1.817", "P 1.027 -1.667 0.434", "O 0.813 -2.770 -0.547", "O 2.212 -0.741 -0.014", "O -0.203 -0.792 0.722", "O -0.071 1.422 2.301", "O 2.289 1.679 0.888", "O -1.707 -2.527 -1.188", "H -1.368 1.686 1.229", "H -1.669 2.119 -0.247", "H 1.017 -0.174 -3.161", "H 0.239 2.014 -3.985", "H 1.656 -1.714 2.535", "H 2.128 2.265 0.132", "H 2.053 1.898 -2.317", "H -0.197 1.424 3.263", "H 2.231 0.214 0.352", "H 1.487 1.761 1.455", "H -0.066 0.481 2.016", "H -1.861 -2.498 -2.147", "H -0.733 -2.747 -1.055"], "the products' complex": ["O -2.923 0.303 -1.394", "In -1.088 1.389 -0.600", "Cl -0.566 2.547 -2.692", "Cl -2.448 3.100 0.514", "Sb 3.402 -0.242 -0.814", "O 0.002 -0.385 -1.219", "P -0.458 -1.837 -1.147", "O 0.593 -2.780 -1.871", "O -0.367 -2.301 0.378", "O -1.806 -2.102 -1.739", "O 0.337 1.283 3.011", "O 0.789 2.073 0.450", "O -1.385 0.060 1.336", "H -2.673 -0.649 -1.578", "H -3.673 0.272 -0.776", "H 3.206 -0.648 -2.468", "H 5.074 -0.638 -0.849", "H 1.586 1.618 0.113", "H 1.516 -2.661 -1.578", "H -0.725 -1.586 0.961", "H 0.999 0.744 3.475", "H 0.038 1.943 3.657", "H 0.751 1.860 1.417", "H 2.979 -1.830 -0.311", "H -2.306 0.022 1.644", "H -0.853 0.445 2.081"]}, "run_times": ["search by a learned potential (OrbMol-v2) plus a model of solvation (26 atoms): 704 s on 32 vCPUs (AMD EPYC).", "convergence of saddles, with the descents to their ends, by B3LYP-D4 in C-PCM water, in PySCF, 14 runs (26 atoms): 597 to 1,508 s each on 16 vCPUs (AMD EPYC, Intel Xeon).", "relaxation of the lowest candidates by B3LYP-D4 in C-PCM water, in PySCF, 6 runs (26 atoms): 98 to 870 s each on 16 vCPUs (AMD EPYC, Intel Xeon).", "search by a learned potential (OrbMol-v2) plus a model of solvation, 5 runs (13 to 26 atoms): 125 to 2,343 s each on 16 vCPUs (AMD EPYC, Intel Xeon).", "vibrations by B3LYP-D4 in C-PCM water, in PySCF, 10 runs (26 atoms): 685 to 1,022 s each on 32 vCPUs (AMD EPYC, Intel Xeon).", "def2-TZVPD single points in PySCF, in four functionals in SMD water, and in ωB97M-V also in C-PCM and a vacuum, 14 runs (26 atoms): 583 to 1,203 s each on 8 vCPUs (AMD EPYC).", "search by a learned potential (OrbMol-v2) plus a model of solvation, 3 runs (4 to 9 atoms): 12 to 184 s each on 4 vCPUs (AMD EPYC).", "relaxation of the lowest candidates by B3LYP-D4 in C-PCM water, in PySCF, 5 runs (4 to 17 atoms): 12 to 276 s each on 4 vCPUs (AMD EPYC, Intel Xeon).", "vibrations by B3LYP-D4 in C-PCM water, in PySCF, 3 runs (4 to 9 atoms): 13 to 235 s each on 4 vCPUs (AMD EPYC).", "vibrations by B3LYP-D4 in C-PCM water, in PySCF, 3 runs (13 to 17 atoms): 212 to 220 s each on 16 vCPUs (AMD EPYC).", "def2-TZVPD single points in PySCF, in four functionals in SMD water, and in ωB97M-V also in C-PCM and a vacuum, 6 runs (4 to 17 atoms): 24 to 321 s each on 4 vCPUs (AMD EPYC, Intel Xeon).", "relaxation of the lowest candidates by B3LYP-D4 in C-PCM water, in PySCF (13 atoms): 260 s on 8 vCPUs (AMD EPYC)."]}